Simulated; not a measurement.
{"formula": "Ti3Zn3N", "space_group": "Fd-3m", "property": "relaxed structure and formation energy", "method": {"name": "r²SCAN", "program": "dft", "known_error": "On alloys and other crystals with few anions or none in our tests, it missed measured formation enthalpies by 0.05 eV per atom and volumes by 1.5% on average."}, "notes": ["A learned potential took the relaxation's first steps, and DFT finished it. No distortion of lower symmetry was looked for, except any that an order of spins or orbitals brings, so the crystal may be unstable against one.", "The hull is built from a list of measured and predicted phases of these elements, in the same method. Most of those were relaxed by a learned potential and then loosely by DFT, which in a few left the potential's cell as it was.", "In our tests the cohesive energies of 22 transition metals missed by 0.4 eV per atom on average, and a compound carries its elements' errors in proportion.", "The states at the Fermi level are averaged over about 0.1 eV.", "A label such as Zn1 counts that element's sites, in the structure's order.", "The formation energy is relative to ω-Ti (lower in r²SCAN than its usual form), hcp Zn and N₂ molecules.", "Our list of phases has no other structure of this formula, so none was compared."], "caution": "Some of these results are doubtful; see the notes after them.", "structure": {"origin_choice": 2, "cell": {"a": 11.4}, "sites": [["Ti", "48f", 0.4446, 0.125, 0.125], ["Zn", "16c", 0, 0, 0], ["Zn", "32e", 0.2089, 0.2089, 0.2089], ["N", "16d", 0.5, 0.5, 0.5]], "relaxed_in": "r²SCAN", "before_relaxation": {"source": "a calculated one from the Materials Project", "space_group": "Fd-3m", "origin_choice": 2, "cell": {"a": 11.415}, "sites": [["Ti", "48f", 0.4448, 0.125, 0.125], ["Zn", "16c", 0, 0, 0], ["Zn", "32e", 0.2092, 0.2092, 0.2092], ["N", "16d", 0.5, 0.5, 0.5]]}}, "values": {"formation_energy_eV_per_atom": -0.808, "energy_above_hull_meV_per_atom": 0, "cohesive_energy_eV_per_atom": 4.13, "band_gap_eV": 0.0, "states_at_fermi_level_per_eV_per_atom": 0.6, "unenhanced_sommerfeld_coefficient_mJ_per_K2_per_mol_of_atoms": 1.42, "density_g_per_cm3": 6.34, "volume_Å3_per_atom": 13.23, "magnetic_order": "antiferromagnetic", "kind_of_order_is_decided_in_this_method": false, "net_moment_μB_per_formula_unit": 0.0, "dimensions_of_bonding": 3, "is_polar": false, "nearest_neighbours_Å": {"Ti–N": 2.11, "Zn–Zn": 2.47}, "neighbours": {"Ti": "2 N at 2.11 Å (145° apart), 6 Zn (2 at 2.68, 2 at 3.00 and 2 at 3.01 Å) and 8 Ti (4 at 2.91 and 4 at 3.06 Å)", "Zn1": "6 Zn at 2.47 Å and 6 Ti at 3.00 Å [icosahedron]", "Zn2": "6 Zn (3 at 2.47 and 3 at 2.71 Å) and 6 Ti (3 at 2.68 and 3 at 3.01 Å)", "N": "6 Ti at 2.11 Å [NTi₆ octahedron]"}, "lowest_mixture_of_other_formulas": [{"formula": "Ti2ZnN", "space_group": "Cmcm", "share_of_atoms": 0.571, "formation_energy_eV_per_atom": -1.177, "structure_is_from": "the Materials Project"}, {"formula": "TiZn2", "space_group": "P6_3/mmc", "share_of_atoms": 0.429, "formation_energy_eV_per_atom": -0.29, "structure_is_from": "the Materials Project"}], "energy_above_that_mixture_meV_per_atom": -11}, "notes_on_the_results": {"notes": ["The relaxed crystal is itself among the listed phases, one from the Materials Project, and the Materials Project or the COD lists a sample in its space group.", "The magnetic order is undecided, since the lowest states are too close to rank with confidence. DFT often gives a metal weak moments that the real one lacks, so this one's may not be real."]}, "run_times": {"relaxation_and_ground_state": ["The learned potential PET-MAD, first guess at the structure, which DFT may not use (28 atoms): 13 s on 4 vCPUs (Intel Xeon).", "r²SCAN single point, 6 runs (28 atoms): from 9 s (5×5×5 k-mesh, light settings) to 7.3 min (5×5×5 k-mesh, spin-polarised, light settings) on 4 vCPUs, summing to 12 min.", "r²SCAN single point, 19 runs (spin-polarised): from 15 s (28 atoms, 5×5×5 k-mesh, light settings) to 6.8 min (56 atoms, 54 k-points, light settings) on 16 vCPUs, summing to 34 min.", "r²SCAN single point, 2 runs (28 atoms, 5×5×5 k-mesh, spin-polarised, light settings): 6 to 8 s each on one H100 GPU.", "r²SCAN relaxation, 2 runs (28 atoms, 5×5×5 k-mesh, spin-polarised): 5 s (2 steps) and 9 s (4 steps) on one H100 GPU.", "r²SCAN relaxation, 3 runs (28 atoms, spin-polarised): from 3.4 min (5×5×5 k-mesh, 5 steps) to 3.5 min (6×6×6 k-mesh, 3 steps) on 16 vCPUs (AMD EPYC), summing to 10 min.", "r²SCAN relaxation (28 atoms, 5×5×5 k-mesh, 5 steps): 1.9 min on 4 vCPUs (Intel Xeon).", "r²SCAN single point with band energies (28 atoms, 6×6×6 k-mesh, bands at 65 k-points, spin-polarised): 3.4 min on 16 vCPUs (AMD EPYC).", "Together these used 14 vCPU-hours and 28 s of an H100."]}}